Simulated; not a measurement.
{"formula": "C9H7NaO7", "space_group": "P-1", "property": "electric field gradients and quadrupole couplings", "method": {"name": "r²SCAN+rVV10", "program": "dft", "known_error": "In our tests on 74 crystals, 83 quadrupole couplings of various elements lay typically 10% from the measured ones, and within 25% four times in five, though small ones can be far off."}, "notes": ["The gradients are for atoms at rest. Vzz is the tensor's principal value of largest size. A coupling is the size of eQVzz/h, for the isotope's tabulated quadrupole moment Q (Stone, IAEA, INDC(NDS)-0833, 2021). A site's number counts its element's sites in the structure's order.", "Our tests had no ²H. Where water or a CH₃, NH₃ or NH₄ group turns, a measured coupling is an average, and can be far smaller.", "The remaining notes are on the crystal's structure and ground state.", "The gap in r²SCAN+rVV10 is typically 20 to 30% too narrow, by our tests."], "caution": "Some of these results are doubtful; see the notes after them.", "structure": {"cell": {"a": 6.873, "b": 6.876, "c": 10.524, "alpha": 87.86, "beta": 83.17, "gamma": 68.17}, "sites": [["Na", "2i", 0.2163, 0.3234, 0.4123], ["H", "2i", -0.0317, 0.8238, 0.0876], ["H", "2i", 0.0684, 0.3396, 0.1588], ["H", "2i", 0.1146, 0.7573, 0.6942], ["H", "2i", 0.2013, 0.513, 0.6757], ["H", "2i", 0.2403, 0.9853, 0.5739], ["H", "2i", 0.2375, 0.7695, 0.8999], ["H", "2i", 0.3004, 0.2667, 0.8519], ["C", "2i", 0.0244, 0.8289, 0.3367], ["C", "2i", 0.1273, 0.8071, 0.1012], ["C", "2i", 0.1827, 0.8123, 0.2236], ["C", "2i", 0.2773, 0.776, 0.9958], ["C", "2i", 0.3599, 0.2854, 0.1031], ["C", "2i", 0.3899, 0.7861, 0.2409], ["C", "2i", 0.4441, 0.8089, 0.3722], ["C", "2i", 0.4605, 0.2466, 0.865], ["C", "2i", 0.4835, 0.7499, 0.0122], ["O", "2i", 0.0533, 0.693, 0.4185], ["O", "2i", 0.0769, 0.6348, 0.7111], ["O", "2i", 0.1497, 0.0034, 0.6629], ["O", "2i", 0.1688, 0.3104, 0.0771], ["O", "2i", 0.309, 0.9618, 0.4368], ["O", "2i", 0.3872, 0.3154, 0.5921], ["O", "2i", 0.4057, 0.292, 0.2113]], "relaxed_in": "r²SCAN+rVV10", "starting_structure": "a measured one from the Crystallography Open Database"}, "values": {"sites": {"Na": {"Vzz_1e21_V_per_m2": -0.66, "asymmetry": 0.51, "Vzz_axis": "at 43° to its shortest bond (to O)", "isotope": "23Na", "quadrupole_coupling_size_MHz": 1.66, "highest_NQR_line_MHz": 0.866}, "H1": {"Vzz_1e21_V_per_m2": 2.86, "asymmetry": 0.06, "isotope": "2H", "quadrupole_coupling_size_MHz": 0.198, "highest_NQR_line_MHz": 0.152}, "H2": {"Vzz_1e21_V_per_m2": 2.27, "asymmetry": 0.11, "isotope": "2H", "quadrupole_coupling_size_MHz": 0.157, "highest_NQR_line_MHz": 0.122}, "H3": {"Vzz_1e21_V_per_m2": 3.71, "asymmetry": 0.12, "isotope": "2H", "quadrupole_coupling_size_MHz": 0.256, "highest_NQR_line_MHz": 0.2}, "H4": {"Vzz_1e21_V_per_m2": 2.9, "asymmetry": 0.13, "isotope": "2H", "quadrupole_coupling_size_MHz": 0.201, "highest_NQR_line_MHz": 0.157}, "H5": {"Vzz_1e21_V_per_m2": 1.57, "asymmetry": 0.23, "isotope": "2H", "quadrupole_coupling_size_MHz": 0.109, "highest_NQR_line_MHz": 0.088}, "H6": {"Vzz_1e21_V_per_m2": 2.85, "asymmetry": 0.04, "isotope": "2H", "quadrupole_coupling_size_MHz": 0.197, "highest_NQR_line_MHz": 0.149}, "H7": {"Vzz_1e21_V_per_m2": 2.91, "asymmetry": 0.05, "isotope": "2H", "quadrupole_coupling_size_MHz": 0.201, "highest_NQR_line_MHz": 0.153}, "C1": {"Vzz_1e21_V_per_m2": 3.8, "asymmetry": 0.75}, "C2": {"Vzz_1e21_V_per_m2": 3.01, "asymmetry": 0.16}, "C3": {"Vzz_1e21_V_per_m2": 2.41, "asymmetry": 0.54}, "C4": {"Vzz_1e21_V_per_m2": 3.48, "asymmetry": 0.07}, "C5": {"Vzz_1e21_V_per_m2": 3.59, "asymmetry": 0.82}, "C6": {"Vzz_1e21_V_per_m2": 2.52, "asymmetry": 0.29}, "C7": {"Vzz_1e21_V_per_m2": 3.7, "asymmetry": 0.29}, "C8": {"Vzz_1e21_V_per_m2": 3.2, "asymmetry": 0.02}, "C9": {"Vzz_1e21_V_per_m2": 2.33, "asymmetry": 0.58}, "O1": {"Vzz_1e21_V_per_m2": -14.3, "asymmetry": 0.21, "isotope": "17O", "quadrupole_coupling_size_MHz": 8.82, "highest_NQR_line_MHz": 2.62}, "O2": {"Vzz_1e21_V_per_m2": -13.2, "asymmetry": 0.74, "isotope": "17O", "quadrupole_coupling_size_MHz": 8.14, "highest_NQR_line_MHz": 2.25}, "O3": {"Vzz_1e21_V_per_m2": 11.8, "asymmetry": 0.19, "isotope": "17O", "quadrupole_coupling_size_MHz": 7.31, "highest_NQR_line_MHz": 2.18}, "O4": {"Vzz_1e21_V_per_m2": 12.5, "asymmetry": 0.18, "isotope": "17O", "quadrupole_coupling_size_MHz": 7.73, "highest_NQR_line_MHz": 2.3}, "O5": {"Vzz_1e21_V_per_m2": -12.0, "asymmetry": 0.79, "isotope": "17O", "quadrupole_coupling_size_MHz": 7.44, "highest_NQR_line_MHz": 2.04}, "O6": {"Vzz_1e21_V_per_m2": -12.6, "asymmetry": 0.51, "isotope": "17O", "quadrupole_coupling_size_MHz": 7.81, "highest_NQR_line_MHz": 2.24}, "O7": {"Vzz_1e21_V_per_m2": -14.6, "asymmetry": 0.17, "isotope": "17O", "quadrupole_coupling_size_MHz": 9.01, "highest_NQR_line_MHz": 2.69}}}, "ground_state": {"method": "r²SCAN+rVV10", "program": "dft", "energy_above_hull_meV_per_atom": 132, "magnetic_order": "none"}, "notes_on_the_results": {"notes": ["Where the asymmetry is near 1, Vzz's sign and axis say little.", "The remaining notes are on the crystal's structure and ground state.", "Its volume ends 5% smaller than in the measured structure from which it began."]}, "run_times": {"this_property": ["r²SCAN+rVV10 single point with electric field gradients (48 atoms, 90 k-points): 19 s on 16 vCPUs (AMD EPYC)."]}}